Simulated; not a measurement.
{"material": "amorphous Sb₁₀Si₉Te₈₁", "family": "chalcogenide glasses", "design": {"Ge": 0, "As": 0, "Sb": 10, "Si": 9, "Ga": 0, "chalcogens": {"Te": 100}}, "nominal_atomic_percent": {"Sb": 10, "Si": 9, "Te": 81.0}, "method": "One small cell of this glass, which a learned potential quenched from the melt. r²SCAN-D3 in the DFT code relaxed the atoms without spin, in a cell whose volume the potential had set, and HSE06 was run on the result. A gap lies between a cell's highest filled and lowest empty levels at Γ. The gap without tail states leaves about four orbitals per hundred atoms out of each band. The formation energy is from the elements' crystals, with no correction. The quench is many orders of magnitude faster than any real melt's, and the glass has no hydrogen or pores, so a deposited film may be denser or lighter. This composition may crystallise or unmix when it is really melted. In tests r²SCAN-D3 lowered the potential's resting cells by 20 to 75 meV/atom, so the potential's structures are approximate. No glass with Sb and without Ge was compared with measurements. In such selenides this potential has given Sb four Se at 2.72 Å, where measured Ge–Ga–Sb–Se glasses have three at 2.58 Å, so this network may be its artefact.", "check_against_measurements": "None of these values has been checked against measurements.", "atoms_in_the_cell": {"Sb": 8, "Si": 7, "Te": 64}, "shows_crystalline_order": false, "formation_energy_ev_per_atom": 0.054, "r2scan_gap_ev": 0.288, "r2scan_gap_without_tail_states_ev": 0.894, "hse06_gap_ev": 0.416, "hse06_gap_without_tail_states_ev": 1.181, "relaxation": {"converged": true, "steps": 21, "energy_change_ev": -2.867, "largest_force_left_ev_per_angstrom": 0.041}, "structure_from_the_learned_potential": {"cubic_cell_side_angstrom": 14.119, "positions_angstrom": {"Sb": [[11.322, 8.546, 11.464], [11.123, 10.512, 8.037], [10.947, 2.603, 2.09], [1.763, 2.982, 4.288], [6.191, 0.829, 0.913], [12.169, 0.56, 9.58], [10.875, 6.659, 7.807], [4.316, 14.074, 4.702]], "Si": [[9.732, 5.384, 12.921], [8.705, 13.245, 3.112], [1.096, 7.21, 4.905], [3.61, 4.087, 10.859], [5.609, 3.043, 11.502], [8.265, 7.892, 0.286], [2.179, 6.505, 8.492]], "Te": [[0.649, 2.227, 1.763], [2.207, 7.857, 1.277], [3.593, 6.72, 4.938], [10.162, 13.833, 1.071], [11.679, 5.718, 11.384], [1.602, 0.374, 5.31], [12.987, 12.653, 7.073], [0.584, 9.72, 4.875], [5.424, 11.942, 7.782], [8.316, 0.934, 4.865], [2.888, 12.253, 2.057], [4.555, 2.509, 3.53], [3.6, 4.41, 8.357], [14.007, 6.309, 2.856], [0.224, 5.977, 6.963], [3.28, 8.649, 7.66], [7.915, 6.878, 4.569], [7.612, 6.663, 12.284], [11.738, 5.003, 4.038], [8.289, 2.977, 2.983], [2.047, 3.92, 0.092], [9.139, 8.382, 9.234], [12.89, 2.986, 5.719], [6.975, 9.074, 5.952], [5.941, 7.929, 8.236], [1.501, 2.894, 11.611], [7.721, 11.924, 9.664], [6.328, 10.649, 11.913], [8.797, 5.135, 6.601], [10.049, 11.405, 4.193], [11.392, 8.605, 5.832], [10.602, 12.098, 10.828], [12.077, 2.184, 12.096], [4.469, 9.264, 0.022], [13.203, 8.62, 13.763], [0.409, 2.003, 8.624], [11.514, 10.05, 1.286], [1.398, 7.101, 10.843], [8.117, 13.814, 13.215], [12.026, 0.866, 4.065], [3.176, 10.555, 4.308], [13.254, 8.916, 9.448], [8.148, 1.338, 9.224], [3.921, 6.367, 11.898], [7.272, 3.938, 9.8], [0.1, 12.046, 1.845], [6.255, 3.646, 13.843], [9.094, 10.21, 13.824], [6.399, 8.206, 1.935], [5.379, 0.562, 11.142], [1.299, 11.827, 8.162], [10.503, 2.256, 8.064], [3.83, 11.134, 10.586], [9.127, 12.316, 6.701], [10.018, 6.274, 1.155], [3.968, 14.087, 13.549], [6.454, 12.357, 2.461], [3.658, 5.695, 2.302], [2.071, 10.584, 12.645], [13.489, 11.844, 11.743], [13.771, 13.734, 13.778], [5.092, 0.515, 7.403], [1.909, 14.031, 9.742], [9.418, 2.863, 12.891]]}}, "structure_relaxed_by_dft": {"cubic_cell_side_angstrom": 14.119, "positions_angstrom": {"Sb": [[11.183, 8.508, 11.62], [11.254, 10.404, 8.234], [10.517, 2.614, 1.897], [1.558, 2.961, 3.94], [6.1, 0.738, 0.921], [11.928, 0.582, 10.069], [11.01, 6.671, 7.838], [4.212, 0.148, 4.668]], "Si": [[9.554, 5.543, 13.029], [8.465, 13.258, 3.113], [1.031, 7.171, 4.942], [3.518, 3.832, 10.79], [5.638, 3.067, 11.394], [8.202, 8.014, 0.801], [2.137, 6.296, 8.499]], "Te": [[0.182, 2.486, 1.513], [2.2, 7.76, 1.082], [3.571, 6.851, 4.963], [9.987, 13.97, 1.135], [11.619, 5.604, 11.665], [1.427, 0.395, 5.08], [13.165, 12.453, 7.38], [0.409, 9.649, 5.115], [5.697, 12.427, 7.295], [7.856, 1.01, 4.728], [3.114, 11.889, 2.069], [4.249, 2.343, 2.897], [3.46, 4.157, 8.286], [13.988, 6.075, 2.969], [0.175, 5.886, 6.962], [3.288, 8.459, 7.832], [7.656, 6.606, 4.57], [7.74, 7.292, 12.5], [11.694, 5.158, 4.427], [7.95, 3.158, 2.991], [1.998, 4.044, 0.053], [9.162, 8.15, 9.319], [12.896, 2.9, 5.525], [7.17, 8.922, 6.001], [6.083, 8.033, 8.338], [1.413, 2.759, 11.701], [8.237, 12.331, 8.486], [6.939, 11.032, 12.214], [9.091, 4.983, 6.473], [9.687, 11.424, 4.367], [11.515, 8.665, 5.809], [10.747, 11.763, 11.201], [11.721, 2.028, 12.479], [4.33, 9.261, 0.039], [13.498, 9.011, 13.33], [0.21, 1.757, 8.803], [12.052, 8.977, 1.559], [1.252, 6.645, 10.838], [7.929, 13.922, 12.855], [11.857, 0.897, 3.842], [3.075, 10.665, 4.55], [13.165, 8.802, 9.579], [8.069, 1.608, 8.98], [3.805, 6.122, 11.808], [7.169, 4.179, 9.719], [0.447, 11.602, 1.449], [6.084, 3.751, 13.772], [9.638, 10.168, 0.943], [6.212, 8.39, 2.253], [5.61, 0.488, 11.14], [1.764, 11.962, 7.967], [10.597, 2.365, 8.076], [4.724, 10.875, 10.658], [10.104, 13.186, 6.522], [9.682, 6.042, 1.426], [3.879, 0.125, 13.45], [6.503, 12.162, 2.057], [3.599, 5.736, 2.369], [2.483, 10.504, 12.23], [13.537, 12.365, 11.324], [13.997, 13.673, 13.774], [4.852, 0.916, 7.348], [1.972, 14.054, 9.864], [8.918, 3.027, 13.009]]}}, "run_times": ["a learned potential's quench at 0.5 K/ps in LAMMPS, 4 melts to a run, 4 runs (400 atoms): 4,262 to 5,106 s each on 4 vCPUs (AMD EPYC).", "a learned potential's quench of 6 small cells in LAMMPS (79 atoms): 157 s on 4 vCPUs (AMD EPYC).", "r²SCAN-D3 relaxation, 6 runs (79 atoms): 195 to 708 s each on 16 vCPUs (AMD EPYC, Intel Xeon).", "r²SCAN-D3 single point, 6 runs (79 atoms): 8 to 52 s each on 16 vCPUs (AMD EPYC, Intel Xeon).", "HSE06 single point, 6 runs (79 atoms): 25 to 56 s each on 16 vCPUs (AMD EPYC, Intel Xeon)."]}